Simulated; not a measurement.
{"formula": "La4NS3Cl3", "space_group": "P6_3mc", "property": "lattice thermal conductivity", "of": {"temperature_K": 300}, "method": {"name": "the phonons' Boltzmann equation with three-phonon, four-phonon and isotope scattering, and wave-like tunnelling between branches, on forces from r²SCAN", "program": "The DFT code, phono3py 4.13 and FourPhonon 1.3, with our own scripts for the force constants", "known_error": "In our test of r²SCAN near 300 K on 7 crystals with such strongly damped phonons, it was typically a factor of 1.4 from the measured value, and mostly too low."}, "notes": ["The crystal is taken as perfectly ordered, and any mixing of its elements on one kind of site, as in a solid solution, would usually lower the conductivity, and greatly if their masses differ widely.", "The conductivity is a mean over directions, for the perfect lattice as it is at 0 K, whether or not that survives to this temperature.", "The force constants were fitted to the forces in 64 randomly displaced supercells, with Born charges found by perturbation theory with r²SCAN.", "The strongest bonds set the cubic forces' share, which says little of a loosely held atom.", "The carriers' medians are weighted by the heat that each mode carries, and that of the free path needn't be the product of the other two. These medians follow whichever modes still carry the heat, so more scattering can raise them.", "Branches are counted from the lowest at each wavevector.", "The phonons' mesh has 441 wavevectors, and a listed mode's share of the heat is that of all its equivalent wavevectors together. The modes nearest Γ also stand for the longer waves that the mesh misses, so their shares, and those of the lowest frequencies, depend on the mesh. The four-phonon rates are sampled at random, so the lifetime and share of a mode that is scattered mostly that way can be far off.", "Tunnelling between branches is in the conductivity, and is left out of the shares of the heat and of the medians.", "An element's sites are numbered in the order in which the structure lists them.", "Wavevectors q are in the reciprocal axes of the conventional cell.", "The remaining notes are on the crystal's structure and ground state.", "The gap in r²SCAN is typically 20 to 30% too narrow, by our tests."], "caution": "Some of these results are doubtful; see the notes after them.", "structure": {"cell": {"a": 9.456, "c": 7.032}, "sites": [["La", "2b", "1/3", "2/3", 0], ["La", "6c", 0.2011, 0.7989, 0.4583], ["N", "2b", "1/3", "2/3", 0.3443], ["S", "6c", 0.4685, 0.5315, 0.7392], ["Cl", "6c", 0.1312, 0.8688, 0.0673]], "relaxed_in": "r²SCAN", "starting_structure": "a calculated one from the Materials Project"}, "values": {"conductivity_W_per_m_K": 0.91, "conductivity_by_axis_W_per_m_K": {"a": 0.77, "b": 0.77, "c": 1.2}, "isotopically_pure_conductivity_W_per_m_K": 0.92, "conductivity_in_100_nm_grains_W_per_m_K": 0.74, "conductivity_by_axis_within_one_100_nm_grain_W_per_m_K": {"a": 0.64, "b": 0.64, "c": 0.92}, "frequency_below_which_heat_is_carried_in_100_nm_grains_cm-1": {"50%": 39, "90%": 245}, "percent_of_heat_by_the_lowest_three_branches_in_100_nm_grains": 51, "lattice_thermal_diffusivity_mm2_per_s": 0.59, "isochoric_heat_capacity_MJ_per_m3_K": 1.55, "heat_carriers": {"median_free_path_nm": 19, "median_speed_km_per_s": 1.9, "median_lifetime_ps": 8.2, "percent_of_heat_capacity_that_carries_half_the_heat": 0.38}, "frequency_below_which_heat_is_carried_cm-1": {"50%": 32, "90%": 220}, "percent_of_heat_by_frequency_cm-1": {"0 to 50": 65, "50 to 100": 12, "100 to 150": 7, "150 to 200": 4, "200 to 250": 4, "250 to 300": 1, "300 to 350": 0, "350 to 400": 0, "400 to 450": 2, "over 450": 4}, "percent_of_heat_by_branch": {"1": 18, "2": 21, "3": 24, "4": 1, "5": 5, "6": 1, "7 to 66": 30}, "modes_that_carry_the_most_heat": [{"branch": 3, "at": "q = (0, 0, 1/9)", "equivalent_wavevectors": 2, "frequency_cm-1": 26, "speed_km_per_s": 4.8, "lifetime_ps": 42, "percent_of_heat": 8.7}, {"branch": 3, "at": "q = (1/7, 0, 1/9)", "equivalent_wavevectors": 12, "frequency_cm-1": 32, "speed_km_per_s": 3.8, "lifetime_ps": 12, "percent_of_heat": 8.2}, {"branch": 3, "at": "q = (1/7, 0, 0)", "equivalent_wavevectors": 6, "frequency_cm-1": 25, "speed_km_per_s": 4.1, "lifetime_ps": 13, "percent_of_heat": 5.9}, {"branch": 1, "at": "q = (1/7, 0, 0)", "equivalent_wavevectors": 6, "frequency_cm-1": 12, "speed_km_per_s": 1.9, "lifetime_ps": 55, "percent_of_heat": 5.7}, {"branch": 2, "at": "q = (1/7, 0, 1/9)", "equivalent_wavevectors": 12, "frequency_cm-1": 20, "speed_km_per_s": 2.5, "lifetime_ps": 20, "percent_of_heat": 5.6}, {"branch": 1, "at": "q = (1/7, 0, 1/9)", "equivalent_wavevectors": 12, "frequency_cm-1": 16, "speed_km_per_s": 1.9, "lifetime_ps": 21, "percent_of_heat": 3.5}, {"branch": 2, "at": "q = (1/7, 0, 0)", "equivalent_wavevectors": 6, "frequency_cm-1": 12, "speed_km_per_s": 1.9, "lifetime_ps": 28, "percent_of_heat": 2.9}, {"branch": 5, "at": "q = (1/7, 0, 2/9)", "equivalent_wavevectors": 12, "frequency_cm-1": 52, "speed_km_per_s": 3.7, "lifetime_ps": 4.9, "percent_of_heat": 2.4}], "heat_capacity_weighted_anharmonic_linewidth_percent_of_frequency": 4.3, "cubic_forces_at_classical_thermal_displacements_percent_of_harmonic": 16, "four_phonon_percent_of_heat_carrying_phonons_scattering": 16, "tunnelling_percent_of_conductivity": 26}, "ground_state": {"method": "r²SCAN", "program": "dft", "energy_above_hull_meV_per_atom": 0, "magnetic_order": "none"}, "notes_on_the_results": {"notes": ["The conductivity would be 18% higher without four-phonon scattering, and unchanged in the relaxation-time approximation.", "Our own correction for the longest sound waves, which phono3py's mesh samples poorly, gives 13% of the conductivity.", "The grains' walls are taken to scatter every phonon. The conductivity in grains includes 0.23 W/(m K) of tunnelling, which was calculated again with the walls' scattering added to the modes' widths. The values by axis within one grain include tunnelling.", "Tunnelling isn't calculated again for the mean values without four-phonon scattering and with one isotope of each element, but is held at 0.23 W/(m K).", "By the fitted force constants, the lowest optical mode at Γ is 45 cm⁻¹, moving the atoms mostly perpendicular to c, with 84% of its kinetic energy on La (77% on La1) and 15% on S; and the lowest mode of the waves that double the cell, at M, is 31 cm⁻¹, moving the atoms mostly perpendicular to c, with 75% of its kinetic energy on La (52% on La1 and 23% on La2) and 16% on S. Under 40 cm⁻¹ the fit can be off by tens of cm⁻¹, and can hide a weak instability. A mode can be low because its atoms are heavy, so these shares needn't show which atom is held most loosely.", "At 300 K its phonons are strongly damped. Heat then also shifts their frequencies, which is left out, and can change the value by a third or more.", "A separate calculation of its harmonic spectrum, by frozen waves, found no imaginary mode at its own wavevectors."]}, "run_times": {"this_property": ["Drawing of randomly displaced supercells: 2 s on 4 vCPUs (AMD EPYC).", "r²SCAN single point, 50 runs: from 13 s (110 atoms, 1 k-point) to 41 s (110 atoms, 4 k-points) on 16 vCPUs (AMD EPYC), summing to 17 min.", "r²SCAN single point, 18 runs: from 32 s (66 atoms, 2 k-points) to 36 s (88 atoms, 1 k-point) on 4 vCPUs (AMD EPYC), summing to 10 min.", "r²SCAN DFPT permittivity and Born charges with their ground state (22 atoms, 36 k-points, further k-points of its own for the field's response): 24 s on 16 vCPUs (AMD EPYC).", "phono3py and FourPhonon, phonon Boltzmann transport with three-phonon scattering and randomly sampled four-phonon processes, after a fit of force constants to given forces (22 atoms, 441 three-phonon q-points): 4.3 min on 16 vCPUs (AMD EPYC).", "Together these used 6.4 vCPU-hours."]}}